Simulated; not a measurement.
{"formula": "Sc4MgIr5", "space_group": "P4/mmm", "property": "Bader charges", "method": {"name": "r²SCAN, with Bader's analysis of the density", "program": "our DFT code", "known_error": "In our tests on over 100 crystals, our DFT code's and VASP's mean charges of an element differed by 0.01 e in the median, and by about 0.3 e at most, in perchlorates, where our DFT code's match a calculation with all the electrons."}, "notes": ["Sites are numbered by element in the order of the structure's list, and are given only where an element's atoms differ by 0.05 e or more.", "A Bader charge is not an oxidation state: in a salt it's usually smaller, and in an alloy it also counts how the atoms share the space.", "Our own script averages the atoms' charges, and gives any maximum of the density on a bond between two like atoms of a non-metal or metalloid to those atoms.", "Electrons between the atoms, as in an electride, count as an atom's unless the density has a maximum there.", "The values leave out spin–orbit coupling."], "values": {"mean_charges_e": {"Sc": 1.63, "Mg": 1.62, "Ir": -1.62}, "charges_of_unlike_sites_e": {"Ir1": -1.61, "Ir2": -1.66, "Ir3": -1.59}, "mean_basin_volumes_Å3": {"Sc": 9.3, "Mg": 5.0, "Ir": 23.9}}, "structure": {"cell": {"a": 3.192, "c": 15.869}, "sites": [["Sc", "2g", 0, 0, 0.193], ["Sc", "2g", 0, 0, 0.3977], ["Mg", "1a", 0, 0, 0], ["Ir", "1d", 0.5, 0.5, 0.5], ["Ir", "2h", 0.5, 0.5, 0.0961], ["Ir", "2h", 0.5, 0.5, 0.2975]], "relaxed_in": "r²SCAN", "starting_structure": "a calculated one from the Open Quantum Materials Database"}, "ground_state": {"method": "r²SCAN", "program": "our DFT code", "energy_above_hull_meV_per_atom": 4, "magnetic_order": "none"}, "run_times": {"this_property": ["Our DFT code, r²SCAN single point with Bader charges (10 atoms, 512 k-points): 25 s on 4 vCPUs (AMD EPYC)."]}}